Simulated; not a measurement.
{"formula": "SrCuAl", "space_group": "C2/m", "property": "optical response and colour of a metal", "method": {"name": "r²SCAN", "program": "dft", "known_error": "In our tests on 21 metals, its reflectance near 633 nm missed the measured one by 4 percentage points in the median, but by 19 to 28 in copper, TiN and AuAl₂, and in an earlier test by 38 in VN."}, "notes": ["The spectrum is that of independent particles, without local fields or spin–orbit coupling. The free electrons' damping isn't calculated, but taken as 0.1 eV. The transitions between bands are smeared by 0.1 eV, and their lifetimes, which would smooth peaks and dips, are left out.", "A reflectance is a flat surface's at normal incidence, and the colour is that of its mirror reflection in daylight. They and ε are means over polarisations. The film is free-standing and has that mean ε, and the sunlight is AM1.5G. The sphere is far smaller than the wavelength, and a value for a range is a mean over photon energy.", "r²SCAN puts the filled d bands of Cu too high, so any transitions from them begin too low, in a true metal by some tenths of an eV.", "The lowest plasmon is taken as the first energy at which ε₁ rises through zero with an ε₂ under 2, or under 5 if that zero is sharp. The strongest peak of energy loss can lie far higher. Over 8 eV ε₁ often grazes zero, so the plasmon can be many eV wide, and another zero could have counted. Its energy hasn't been tested against measurement."], "structure": {"cell": {"a": 12.241, "b": 4.325, "c": 5.682, "beta": 103.67}, "sites": [["Sr", "4i", 0.1105, 0, 0.3197], ["Cu", "4i", 0.206, 0, 0.886], ["Al", "4i", 0.3895, 0, 0.1748]], "relaxed_in": "r²SCAN", "starting_structure": "a calculated one from the Alexandria database"}, "values": {"unscreened_plasma_energy_of_free_electrons_eV": 3.71, "least_unscreened_plasma_energy_over_polarisations_eV": 2.69, "polarisation_of_plasmon_and_onset": "in the direction in which the crystal conducts best", "lowest_plasmon_eV": 11.06, "interband_onset_eV": null, "reflectance_percent": {"450 nm": 52, "550 nm": 57, "633 nm": 62, "650 nm": 62}, "permittivity_at_633_nm": {"ε1": -8.0, "ε2": 14}, "interband_ε2": {"0.5 eV": 54, "0.75 eV": 43, "1 eV": 29, "1.25 eV": 23, "1.5 eV": 20, "2 eV": 13, "3 eV": 5.3, "5 eV": 4.1}, "plasmonic_quality_−ε1/ε2_at_633_nm": 0.56, "colour_CIELAB": {"L*": 81, "a*": 2, "b*": 6, "C*": 6}, "sunlight_absorbed_by_an_opaque_piece_percent": 39, "daylight_through_a_10_nm_film_percent": 37, "width_of_hyperbolic_range_eV": 0.0, "absorption_of_a_small_sphere_in_water_um2_per_um3": {"400 to 700 nm": 31, "700 to 1350 nm": 5.5}, "mean_interband_ε2_from_800_to_2500_nm": 33}, "ground_state": {"method": "r²SCAN", "program": "dft", "energy_above_hull_meV_per_atom": 47, "magnetic_order": "none"}, "notes_on_the_results": {"notes": ["The free electrons' plasma energy is 3.71 eV (4.4 along b, 3.9 nearly perpendicular to the bc plane and 2.7 at 3° from c). The plasmon is given for light polarised in the direction in which the crystal conducts best. That polarisation's ε₁ first rises through zero at 3.64 eV, but with an ε₂ of 6.7 that is too damped to count as a plasmon. The lowest zero that is sharp, or has little loss, is the plasmon at 11.06 eV.", "Up to 8 eV, the mean ε₂ of the transitions between bands has a local peak of 6.7 at 4.0 eV. For light polarised in the direction in which the crystal conducts best, the ε₂ of the transitions between bands is already over 1 at 0.3 eV, the lowest energy that is looked at, so no onset is given. A clear window, in which it stays under 1 just above the plasmon, is looked for only where the plasmon lies under 5 eV.", "At 633 nm, depending on the polarisation, the reflectance runs from 60 to 64%, a contrast of 4 points.", "The absorption of a small sphere of it in water has no strong, clear peak between 0.5 and 5 eV, but rises to 119 μm² per μm³ by 5 eV. The sphere's plasmon needs ε₁ near −3.5 and a small ε₂.", "From 3.10 eV to 4.50 eV, ε₁ is negative for one polarisation and positive for another, and that is the widest of several such stretches. But to count as hyperbolic it has to be larger in size than ε₂ in both, and no such range is 0.05 eV wide. Within that stretch it comes nearest at 4.28 eV, where ε is −3.7 + 6.8i along b and 1.6 + 6.6i along a."]}, "run_times": {"this_property": ["r²SCAN single point with independent-particle optics (6 atoms, 420 k-points, 210-point k-mesh for the optics, 85 bands, k·p interpolation between the k-points): 1.8 min on 4 vCPUs (Intel Xeon)."]}}